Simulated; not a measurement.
{"formula": "GaGeAsS", "space_group": "P3m1", "property": "Pockels effect", "method": {"name": "r²SCAN perturbation theory for χ⁽²⁾, the Raman tensors and the Born charges, and r²SCAN+rVV10 finite displacements for the vibrations at Γ, in a clamped cell at 0 K and at low optical frequency", "program": "The DFT code, with our own scripts for combining those by Veithen, Gonze and Ghosez's formula", "known_error": "In our tests on three crystals whose gaps in r²SCAN are under 1.5 eV, CdSe's r was 0.9 times the measured one, GaAs's 1.4 times, and CuCl's had the wrong sign."}, "notes": ["r is in Voigt's notation, with x along a and z along c. Symmetry gives the entries that aren't listed, and all change sign in the inverted crystal.", "Each largest value is over all polarisations of the light and directions of the field. The field's sense, which isn't given, is the one that makes r positive, and its parts' signs follow that.", "A field E changes the refractive index n by −n³rE/2.", "A direction in square brackets is a lattice vector's.", "The remaining notes are on the crystal's structure and ground state.", "The gap in r²SCAN+rVV10 is typically 20 to 30% too narrow, by our tests."], "values": {"largest_r_pm_per_V": 1.77, "largest_n3r_pm_per_V": 38.8, "largest_n3r_over_the_permittivity_along_the_field_pm_per_V": 4.32, "of_the_largest_r": {"light_polarised": "along [1 −1 1]", "field": "at θ = 48° from z and φ = −30° from x", "electrons_part_pm_per_V": 1.23, "ions_part_pm_per_V": 0.54, "clamped_permittivity_along_the_field": 9.44, "vibrations_that_give_most": [{"frequency_cm-1": 279, "part_pm_per_V": 0.23, "kinetic_energy": "58% on S, 24% on Ga and 10% on Ge"}, {"frequency_cm-1": 164, "part_pm_per_V": 0.13, "kinetic_energy": "38% on As, 30% on S and 26% on Ga"}, {"frequency_cm-1": 333, "part_pm_per_V": 0.1, "kinetic_energy": "36% on Ga, 32% on Ge and 23% on S"}]}, "of_the_largest_n3r": {"light_polarised": "at θ = 57° from z and φ = −30° from x", "field": "at θ = 58° from z and φ = −30° from x", "refractive_index": 2.867, "r_pm_per_V": 1.65, "electrons_part_pm_per_V": 1.29, "ions_part_pm_per_V": 0.35, "vibrations_that_give_most": [{"frequency_cm-1": 279, "part_pm_per_V": 0.2, "kinetic_energy": "58% on S, 24% on Ga and 10% on Ge"}, {"frequency_cm-1": 272, "part_pm_per_V": 0.11, "kinetic_energy": "41% on Ge, 40% on As and 13% on S"}]}, "of_the_largest_n3r_over_the_permittivity": {"light_polarised": "at θ = 49° from z and φ = −30° from x", "field": "at θ = 28° from z and φ = −30° from x", "refractive_index": 2.797, "r_pm_per_V": 1.56, "electrons_part_pm_per_V": 1.12, "ions_part_pm_per_V": 0.44, "clamped_permittivity_along_the_field": 7.89, "vibrations_that_give_most": [{"frequency_cm-1": 164, "part_pm_per_V": 0.14, "kinetic_energy": "38% on As, 30% on S and 26% on Ga"}, {"frequency_cm-1": 279, "part_pm_per_V": 0.14, "kinetic_energy": "58% on S, 24% on Ga and 10% on Ge"}]}, "r_pm_per_V": {"r33": -1.62, "r51": -1.11, "r13": -0.56, "r22": -0.54}, "electrons_parts_pm_per_V": {"r33": -0.9, "r51": -0.73, "r13": -0.52, "r22": -0.66}, "ions_parts_pm_per_V": {"r33": -0.72, "r51": -0.37, "r13": -0.04, "r22": 0.11}, "refractive_indices_for_light_polarised": {"across c": 3.041, "along c": 2.552}}, "structure": {"cell": {"a": 3.701, "c": 7.781}, "sites": [["Ga", "1a", 0, 0, 0], ["Ge", "1a", 0, 0, 0.3117], ["As", "1b", "1/3", "2/3", 0.4587], ["S", "1c", "2/3", "1/3", 0.8719]], "relaxed_in": "r²SCAN+rVV10", "starting_structure": "a calculated one from the Alexandria database"}, "ground_state": {"method": "r²SCAN+rVV10", "program": "dft", "energy_above_hull_meV_per_atom": 42, "magnetic_order": "none"}, "notes_on_the_results": {"notes": ["The electrons' response keeps r²SCAN's own gap, which is about 1.6 eV on its k-mesh, though a mesh can miss the band edges. The cell is clamped, as above its acoustic resonances, so the part that a piezoelectric strain adds is left out."]}, "run_times": {"this_property": ["r²SCAN DFPT Raman tensors and χ⁽²⁾ with their ground state (4 atoms, 108 k-points, 2,312-point k-mesh for the density and further k-points of its own for the field's response): 8.4 min on 16 vCPUs (Intel Xeon).", "r²SCAN+rVV10 finite-difference Γ-point phonons with their ground state (4 atoms, 243 k-points): 9 s on 16 vCPUs (AMD EPYC).", "r²SCAN DFPT permittivity and Born charges with their ground state (4 atoms, 243 k-points, 1,125-point k-mesh for the density and further k-points of its own for the field's response): 82 s on 4 vCPUs (AMD EPYC).", "Together these used 2.4 vCPU-hours."]}}